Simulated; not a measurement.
{"formula": "SiC", "space_group": "P3m1", "property": "surface energy and band edges", "of": {"face": "(0 0 0 1)", "terminations": ["C, with Si at 0.62 Å beneath it as cut", "Si, with C at 0.63 Å beneath it as cut"], "pattern": "2 of 2 that end so"}, "method": {"name": "r²SCAN on a slab", "program": "dft"}, "notes": ["The cut breaks 12.2 Si–C (1.89 Å) bonds per nm², for the two new faces together.", "The slab's two sides differ, so its energy and stress are their means, and any pair of numbers is in the order of the terminations.", "The slab is bare and stoichiometric. A learned potential (PET-OMat) chose its cut.", "The remaining notes are on the crystal's structure and ground state.", "The gap in r²SCAN is typically 20 to 30% too narrow, by our tests."], "caution": "Some of these results are doubtful; see the notes after them.", "structure": {"cell": {"a": 3.079, "c": 35.243}, "sites": [["Si", "1a", 0, 0, 0], ["Si", "1a", 0, 0, 0.143], ["Si", "1a", 0, 0, 0.3572], ["Si", "1a", 0, 0, 0.5714], ["Si", "1a", 0, 0, 0.7143], ["Si", "1b", "1/3", "2/3", 0.0715], ["Si", "1b", "1/3", "2/3", 0.2857], ["Si", "1b", "1/3", "2/3", 0.4286], ["Si", "1b", "1/3", "2/3", 0.6429], ["Si", "1b", "1/3", "2/3", 0.8572], ["Si", "1c", "2/3", "1/3", 0.2143], ["Si", "1c", "2/3", "1/3", 0.5], ["Si", "1c", "2/3", "1/3", 0.7857], ["Si", "1c", "2/3", "1/3", 0.9286], ["C", "1a", 0, 0, 0.0536], ["C", "1a", 0, 0, 0.1965], ["C", "1a", 0, 0, 0.4109], ["C", "1a", 0, 0, 0.6249], ["C", "1a", 0, 0, 0.7679], ["C", "1b", "1/3", "2/3", 0.1252], ["C", "1b", "1/3", "2/3", 0.3392], ["C", "1b", "1/3", "2/3", 0.4822], ["C", "1b", "1/3", "2/3", 0.6966], ["C", "1b", "1/3", "2/3", 0.9109], ["C", "1c", "2/3", "1/3", 0.2679], ["C", "1c", "2/3", "1/3", 0.5536], ["C", "1c", "2/3", "1/3", 0.8392], ["C", "1c", "2/3", "1/3", 0.9822]], "relaxed_in": "r²SCAN", "starting_structure": "a measured one from the Crystallography Open Database", "slab": {"atoms": 56, "thickness_A": 70.5, "surface_cell": {"a": 3.08, "b": 3.08, "gamma": 120.0}}}, "values": {"mean_surface_energy_J_per_m2": null, "ionisation_energy_eV": null, "electron_affinity_eV": null}, "ground_state": {"method": "r²SCAN", "program": "dft", "energy_above_hull_meV_per_atom": 0, "magnetic_order": "none"}, "notes_on_the_results": {"notes": ["As cut, the slab has an electric field inside, from a polar cut or from charge that passes between its sides, and it wasn't relaxed. Another termination of this face needn't have one. Such a field tilts a slab's levels, and makes its energy depend on its thickness. So its figures are unreliable, and none is given as a value."], "on_the_method": {"known_error": "None applies, since it gives no value."}}, "run_times": {"this_property": ["The learned potential PET-OMat, first guess at the structure, which DFT may not use (28 atoms): 10 s on 4 vCPUs (Intel Xeon).", "The learned potential PET-OMat, screening and relaxations of candidate slabs, 5 runs: from 57 s (at most 128 atoms, 1 face) to 4.8 min (at most 200 atoms, 6 faces) on 16 vCPUs, summing to 14 min.", "r²SCAN relaxation in a fixed cell, 3 runs (cell with vacuum): from 95 s (196 atoms, 4 k-points, 5 steps) to 4.3 min (308 atoms, 5 k-points, 4 steps) on 16 vCPUs (AMD EPYC), summing to 7.8 min.", "r²SCAN relaxation in a fixed cell (112 atoms, 24 k-points, cell with vacuum, 6 steps): 11 s on one H100 GPU.", "r²SCAN single point, 6 runs (cell with vacuum): from 16 s (56 atoms, 49 k-points) to 6.6 min (168 atoms, 36 k-points) on 16 vCPUs (AMD EPYC), summing to 18 min.", "r²SCAN single point, 5 runs: from 12 s (28 atoms, 49 k-points) to 5.8 min (28 atoms, 900 k-points) on 4 vCPUs (Intel Xeon), summing to 11 min.", "r²SCAN single point (28 atoms, 648 k-points): 3 s on one H100 GPU.", "r²SCAN single point with band energies (308 atoms, 6 k-points, bands at 14 k-points, cell with vacuum): 10 min on 16 vCPUs (AMD EPYC).", "r²SCAN single point with band energies (28 atoms, 49 k-points, bands at 1 k-point): 7 s on 4 vCPUs (Intel Xeon 6975P-C).", "HSE06 single point with band energies (28 atoms, 64 k-points, bands at 1 k-point): 41 s on 16 vCPUs (AMD EPYC).", "r²SCAN single point with band energies (28 atoms, 64 k-points, bands at 1 k-point): 15 s on 4 vCPUs (Intel Xeon).", "r²SCAN single point, 16 runs: from 8 s (56 atoms, 49 k-points, cell with vacuum) to 14 min (168 atoms, 36 k-points, cell with vacuum) on 16 vCPUs, summing to 59 min.", "r²SCAN single point (28 atoms, 70 k-points): 14 s on 4 vCPUs (AMD EPYC).", "HSE06 single point, 4 runs (cell with vacuum): from 4.3 min to 17 min (both of those: 112 atoms, 7 k-points) on 16 vCPUs, summing to 45 min.", "r²SCAN relaxation in a fixed cell, 7 runs (cell with vacuum): from 3.1 min (112 atoms, 6 k-points, 9 steps) to 9.7 min (112 atoms, 24 k-points, 6 steps) on 16 vCPUs, summing to 34 min.", "Together these used 51 vCPU-hours and 14 s of an H100.", "These runs were for 6 cuts of its faces together."]}}